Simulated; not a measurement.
{"formula": "CuV2O6", "space_group": "P-1", "property": "a calculation that gave no result", "of": {"calculation": "a search for hops in a learned potential", "settings": {"ion": "O", "by": "vacancy"}}, "method": {"name": "a search for hops in a learned potential, for the crystal as relaxed in r²SCAN", "program": "UPET 0.3.1, and the DFT code"}, "notes": ["The remaining notes are on the crystal's structure and ground state.", "r²SCAN can choose the wrong magnetic order, or give one to a crystal that really has none."], "caution": "The crystal's structure or ground state is in some doubt; see the notes after the results.", "structure": {"cell": {"a": 3.592, "b": 4.904, "c": 6.68, "alpha": 77.59, "beta": 86.51, "gamma": 73.87}, "sites": [["Cu", "1a", 0, 0, 0], ["V", "2i", 0.2122, 0.5481, 0.681], ["O", "2i", 0.0808, 0.8652, 0.752], ["O", "2i", 0.2856, 0.2826, 0.8877], ["O", "2i", 0.2734, 0.4686, 0.3986]], "relaxed_in": "r²SCAN", "starting_structure": "a calculated one from the Materials Project"}, "ground_state": {"method": "r²SCAN", "program": "dft", "energy_above_hull_meV_per_atom": 0, "magnetic_order": "ferromagnetic", "kind_of_order_is_decided_in_this_method": false}, "notes_on_the_results": {"notes": ["No barrier is given for O by vacancies, since the search in the learned potential failed to reach the saddle of a hop that may decide the barrier. So DFT had no sound path to calculate. The search ran in the learned potential PET-OMat, in a supercell of 54 atoms that repeats every 8.6 Å, with the crystal's lattice held. The vacancy and its saddles were then relaxed again in a cell of 324 atoms (16.3 Å), whose energies are given. The potential has no notion of charge. The vacancy can rest in several forms. The lowest turned up only along one of the paths, and is at O2 (1 atom of V has moved 1.2 Å). Another, which is 0.51 eV higher, is at O1. Another, which is 0.59 eV higher, is at O2. Another, which is 0.72 eV higher, is split, with one O between two empty sites, O2 and O3, that lie 2.71 Å apart (that O has 2 V at 1.79 to 1.88 Å and 1 Cu at 2.67 Å). Another, which is 0.81 eV higher, is at O3. Energies are counted from the vacancy's lowest form. The vacancy's lowest hops are one from O1 to O3, of 2.72 Å, with its saddle at 0.85 eV; one from O1 to the split form on O2/O3, in which 2 atoms move together, by 2.71 and 0.87 Å, at 0.86 eV; one from O1 to O2, of 2.71 Å, at 0.87 eV; one from O2 to O2, of 3.09 Å, at 0.88 eV; one from the split form on O2/O3 to O3, in which 2 atoms move together, by 2.70 and 0.87 Å, at 0.93 eV. Of 40 candidate hops, 23 were followed to a saddle. As the potential relaxes them, without DFT, the hops that it followed to a saddle cross the crystal along a at 0.93 eV, which is at best an upper limit. That figure doesn't count as a value. Halfway along, and roughly relaxed by the potential in the smaller cell, 3 hops whose saddles weren't reached lie at 0.77 eV, 0.85 eV and 0.89 eV. The search broke down there, so that is no result. One of their bands had its highest image at 18.08 eV when given up, which is no result either. Every barrier, place, length and energy here, but the perfect crystal's, comes from structures that the learned potential relaxed and DFT didn't. Fixed settings of the search for hops, unless a run says otherwise: BFGS relaxes the defect's forms to 0.015 eV/Å or for 150 steps, whichever comes first. A band starts with 5 to 9 images between its ends, and has springs of 1 eV/Å² and the improved tangent. FIRE moves it to 0.3 eV/Å or for 25 steps, and then, with its top image climbing and looser limits for the others, to 0.04 eV/Å or for 80 steps. A band that passes a resting place is split there. A top image that hasn't settled is then moved on its own, by BFGS. A hop is given up if its ends relax to other places, if over 0.12 eV/Å is left on its top image, or if an atom jumps over 2.2 Å between images. In a larger cell BFGS relaxes each form and saddle to 0.01 eV/Å or for 110 steps, with a saddle kept from moving along its band. Any band still running 120 minutes into the search is stopped, and so is any relaxation at 180 minutes. Within one search, any second potential only recalculates the energies, with no atom moved, and its figures aren't given here.", "The remaining notes are on the crystal's structure and ground state.", "The magnetic order is undecided, since the lowest states are too close to rank with confidence.", "The gap depends on the order: in r²SCAN and on the same k-points, another state, with opposed spins and no net moment, has a gap that is 0.07 eV wider.", "Without a U, the gap in r²SCAN of a compound with moments on an open d shell can be several times too narrow."]}, "run_times": {"this_calculation": ["The learned potential PET-OMat, relaxations and nudged elastic bands for a vacancy's hops (53 atoms, at least 23 paths, minima and saddles relaxed again with 323 atoms): 35 min on 16 vCPUs (Intel Xeon)."]}}